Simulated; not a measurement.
{"formula": "Sr2MnPt3Ge4", "space_group": "P-4m2", "property": "magnetic ground state among collinear orders", "method": {"name": "r²SCAN", "program": "dft", "known_error": "On metals of V to Ni other than oxides and halides in our tests, it told rightly whether a magnet has a net moment or is an antiferromagnet in 82 of 96, made strong magnets' net moments 14% too large on average, and gave moments to 13 of 22 that have no magnetic order. Its competing phases and elements may have used any of our builds. Put on one zero, their energies agreed within 0.13 meV per atom in nine of ten, but about one magnetic run in fifty ended in another state."}, "notes": ["The moments are spins alone, and a site's is that within a sphere whose radius is about 0.4 of its atom's shortest bond.", "A label such as Ge3 counts that element's sites, in the structure's order.", "The values with spin–orbit coupling rest on a further run, with no atom moved and the spins started along c. All the others leave it out.", "The polarisation is averaged over about 0.1 eV.", "Moments that are too large can reverse the polarisation's sign, as they do in iron.", "In our tests r²SCAN made most magnetic metals' net moments too large, a few by over half. A weak moment can be several times too large, and even a large one may not be real."], "caution": "Some of these results are doubtful; see the notes after them.", "values": {"magnetic_order": "ferromagnetic", "kind_of_order_is_decided_in_this_method": true, "net_moment_μB_per_formula_unit": 3.61, "magnetisation_T": 0.21, "site_moments_μB": {"Mn": 3.8, "Ge3": -0.11}, "spin_polarisation_at_fermi_level_percent": 6, "with_spin_orbit": {"sizes_of_spin_moments_μB": {"Mn": 3.8}, "net_spin_moment_μB_per_formula_unit": 3.55}, "without_it_on_the_same_k_points": {"sizes_of_spin_moments_μB": {"Mn": 3.79}, "net_spin_moment_μB_per_formula_unit": 3.46}, "list_of_orders": [{"order": "parallel spins", "energy_meV_per_magnetic_atom": 0}, {"order": "spins opposed in none of the Mn–Mn pairs at 4.37 Å and all at 10.37 Å", "energy_meV_per_magnetic_atom": 8.4}, {"order": "spins opposed in 1/4 of the Mn–Mn pairs at 4.37 Å and none at 10.37 Å", "energy_meV_per_magnetic_atom": 33}, {"order": "spins opposed in half of the Mn–Mn pairs at 4.37 Å and all at 10.37 Å", "energy_meV_per_magnetic_atom": 55}, {"order": "spins opposed in all of the Mn–Mn pairs at 4.37 Å and none at 10.37 Å", "energy_meV_per_magnetic_atom": 119}]}, "structure": {"cell": {"a": 4.369, "c": 10.367}, "sites": [["Sr", "2g", 0, 0.5, 0.2535], ["Mn", "1a", 0, 0, 0], ["Pt", "1b", 0.5, 0.5, 0], ["Pt", "2g", 0, 0.5, 0.6211], ["Ge", "1c", 0.5, 0.5, 0.5], ["Ge", "1d", 0, 0, 0.5], ["Ge", "2g", 0, 0.5, 0.8687]], "relaxed_in": "r²SCAN", "starting_structure": "a calculated one from the Alexandria database"}, "ground_state": {"method": "r²SCAN", "program": "dft", "energy_above_hull_meV_per_atom": 13}, "notes_on_the_results": {"notes": ["By their coarse meshes of k-points, the list's energies can be several meV off.", "This is the lowest state found from seven collinear starts. The list's distances and energies, per Mn, are from rougher runs with fewer k-points, on the structure relaxed from parallel spins. With the full k-points, and relaxed only where that promised a gain, the best other state lies 9.9 meV per Mn higher. The list leaves out further states, from +60 up."]}}